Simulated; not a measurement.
{"formula": "C9H11NOS", "space_group": "P-1", "property": "relaxed structure and formation energy", "method": {"name": "r²SCAN+rVV10", "program": "dft", "known_error": "On molecular and organic crystals with hydrogen in our tests, none with a Hubbard U, it put 14 formation energies 0.1 eV per atom below their measured enthalpies, and made volumes 5% too small, on average. Its competing phases and elements may have used any of our builds. Put on one zero, their energies agreed within 0.13 meV per atom in nine of ten, but about one magnetic run in fifty ended in another state."}, "notes": ["The hull is built from a list of measured and predicted phases of these elements, in the same method. Most of those were relaxed by a learned potential and then loosely by DFT, which in a few left the potential's cell as it was.", "The formation energy leaves out zero-point energy, which matters with so much hydrogen, and in our tests those of compounds rich in N–H bonds lay 0.06 to 0.19 eV per atom below their measured enthalpies.", "The cohesive energy is relative to free atoms, and not to free molecules.", "An organic compound can lie far above the hull and still keep, since its bonds change only over high barriers.", "The groups are judged by their atoms' distances, and leave out bonds to metals.", "A label such as C1 counts that element's sites, in the structure's order.", "The formation energy is relative to graphite, H₂ molecules, O₂ molecules, N₂ molecules and orthorhombic S₈.", "Our list of phases has no other structure of this formula, so none was compared.", "In a crystal of molecules, the gap in r²SCAN+rVV10 was typically 35 to 45% narrower than by G₀W₀ in our tests."], "structure": {"cell": {"a": 6.84, "b": 7.84, "c": 9.152, "alpha": 112.22, "beta": 102.69, "gamma": 99.05}, "sites": [["C", "2i", 0.0173, 0.0795, 0.2791], ["C", "2i", 0.0776, 0.3107, 0.6099], ["C", "2i", 0.1086, 0.7168, 0.5081], ["C", "2i", 0.1352, 0.8343, 0.6734], ["C", "2i", 0.1981, 0.1048, 0.3989], ["C", "2i", 0.2273, 0.2187, 0.5646], ["C", "2i", 0.2712, 0.6216, 0.4571], ["C", "2i", 0.2731, 0.5749, 0.8854], ["C", "2i", 0.3792, 0.2648, 0.0734], ["H", "2i", -0.0047, -0.0094, 0.1496], ["H", "2i", -0.0164, 0.4186, 0.8234], ["H", "2i", 0.2081, 0.4663, 0.3932], ["H", "2i", 0.2787, 0.8582, 0.7663], ["H", "2i", 0.3165, 0.0354, 0.3637], ["H", "2i", 0.2645, 0.3049, 0.1362], ["H", "2i", 0.3295, 0.6667, 0.3717], ["H", "2i", 0.3334, 0.2584, 0.9494], ["H", "2i", 0.365, 0.2363, 0.6596], ["H", "2i", 0.4027, 0.6543, 0.564], ["H", "2i", 0.3993, 0.1265, 0.0661], ["O", "2i", 0.4317, 0.5877, 0.8253], ["N", "2i", 0.1061, 0.4318, 0.7783], ["S", "2i", 0.2748, 0.7233, 0.0745]], "relaxed_in": "r²SCAN+rVV10", "before_relaxation": {"source": "a measured one from the Crystallography Open Database", "space_group": "P-1", "cell": {"a": 6.887, "b": 8.251, "c": 9.419, "alpha": 114.18, "beta": 101.57, "gamma": 98.85}, "sites": [["C", "2i", 0.0214, 0.08, 0.2942], ["C", "2i", 0.0804, 0.3148, 0.6178], ["C", "2i", 0.1006, 0.7102, 0.4971], ["C", "2i", 0.126, 0.8302, 0.6594], ["C", "2i", 0.1977, 0.1048, 0.4103], ["C", "2i", 0.2266, 0.2212, 0.5733], ["C", "2i", 0.2597, 0.6101, 0.4476], ["C", "2i", 0.2696, 0.5772, 0.8879], ["C", "2i", 0.3945, 0.2614, 0.0825], ["H", "2i", 0.0019, 0.002, 0.1838], ["H", "2i", 0.0088, 0.4134, 0.825], ["H", "2i", 0.1979, 0.4783, 0.3944], ["H", "2i", 0.2463, 0.8506, 0.7392], ["H", "2i", 0.2975, 0.0432, 0.3789], ["H", "2i", 0.3006, 0.2666, 0.1475], ["H", "2i", 0.312, 0.6451, 0.373], ["H", "2i", 0.3317, 0.2784, 0.9896], ["H", "2i", 0.3443, 0.2364, 0.653], ["H", "2i", 0.3718, 0.6426, 0.5434], ["H", "2i", 0.425, 0.1425, 0.0448], ["O", "2i", 0.4183, 0.5952, 0.8202], ["N", "2i", 0.1081, 0.4352, 0.7856], ["S", "2i", 0.2783, 0.7163, 0.0784]]}}, "values": {"formation_energy_eV_per_atom": -0.135, "energy_above_hull_meV_per_atom": 166, "cohesive_energy_eV_per_atom": 4.74, "band_gap_eV": 3.51, "gap_is_direct": false, "least_direct_gap_eV": 3.58, "density_g_per_cm3": 1.41, "volume_Å3_per_atom": 9.29, "magnetic_order": "none", "covalent_groups_of_non_metals_per_formula_unit": {"C9H11NOS": 1}, "dimensions_of_bonding": 0, "is_polar": false, "nearest_neighbours_Å": {"H–N": 1.02, "C–H": 1.08, "C–O": 1.33, "C–C": 1.39, "C–S": 1.68}, "neighbours": {"C1, C4, C5 and C6": "1 H at 1.08 Å and 2 C at 1.39 Å (C–C–C 120 to 122°)", "C2": "2 C at 1.39 and 1.40 Å and 1 N at 1.42 Å", "C3": "3 C (1 at 1.39, 1 at 1.40 and 1 at 1.50 Å)", "C7": "3 H at 1.09 Å and 1 C at 1.50 Å", "C8": "1 O at 1.33 Å, 1 N at 1.34 Å (O–C–N 113°) and 1 S at 1.68 Å", "C9": "3 H at 1.09 Å and 1 O at 1.44 Å", "H1, H3, H4, H5, H6, H7, H8, H9, H10 and H11": "1 C at 1.08 to 1.09 Å", "H2": "1 N at 1.02 Å, facing 1 S at 2.48 Å (N–H···S 159°)", "O": "2 C at 1.33 and 1.44 Å (119° apart)", "N": "1 H at 1.02 Å and 2 C at 1.34 and 1.42 Å (C–N–C 127°)", "S": "1 C at 1.68 Å"}, "lowest_mixture_of_other_formulas": [{"formula": "C", "share_of_atoms": 0.337}, {"formula": "CH4", "space_group": "I-43m", "share_of_atoms": 0.272, "formation_energy_eV_per_atom": -0.258, "structure_is_from": "the Materials Project"}, {"formula": "(NH4)2S", "space_group": "Fm-3m", "share_of_atoms": 0.179, "formation_energy_eV_per_atom": -0.377, "structure_is_from": "OQMD"}, {"formula": "H2O", "space_group": "R-3", "share_of_atoms": 0.13, "formation_energy_eV_per_atom": -1.067, "structure_is_from": "the Materials Project"}, {"formula": "(NH4)2S5", "space_group": "P2_1/c", "share_of_atoms": 0.082, "formation_energy_eV_per_atom": -0.3, "structure_is_from": "the Materials Project"}], "energy_above_that_mixture_meV_per_atom": 166}, "measured": ["Measured at 223 K: a = 6.887 Å, b = 8.251 Å, c = 9.419 Å, α = 114.18°, β = 101.57° and γ = 98.85° (Zeitschrift für Kristallographie - New Crystal Structures 220, 393, 2005; COD 8101801). The relaxed volume is 7.4% smaller. In the measured cell, the relaxed fractional coordinates put every atom but H within 0.14 Å of its measured place, and every H within 0.47 Å. A measured place of H is often rough, above all where it was found with X-rays, which hardly see H and put it too near the atom that it is bonded to.", "Measured: volume 10.03 Å³/atom (223 K, diffraction).", "Measured: volume 10.15 Å³/atom (296 K, diffraction)."], "notes_on_the_results": {"notes": ["DFT reaches this structure both by itself and after a learned potential has taken the relaxation's first steps. No distortion of lower symmetry was looked for, except any that an order of spins or orbitals brings, so the crystal may be unstable against one.", "Its volume ends 7% smaller than in the measured structure from which it began. The calculation leaves out thermal and zero-point expansion.", "The strongest bonds, judged by their lengths, form separate C₉H₁₁ONS groups, and the shortest contact between those is H–H at 2.23 Å. Between atoms other than H it is C–C at 3.40 Å.", "No moments survive from a start with parallel spins.", "The band gap is indirect, from the zone-boundary point k = (0, 0.5, 0) to a point near k = (−0.12, 0.07, 0.35). The least direct gap lies at a point near k = (−0.09, 0.31, 0.1). Here k is in the reciprocal axes of the conventional cell."]}, "run_times": {"relaxation_and_ground_state": ["The learned potential PET-MAD, first guess at the structure, which DFT may not use (46 atoms): 22 s on 4 vCPUs (Intel Xeon).", "r²SCAN+rVV10 single point, 2 runs (46 atoms, 36 k-points, spin-polarised): 14 s each on 16 vCPUs (AMD EPYC).", "r²SCAN+rVV10 relaxation, 5 runs (46 atoms): from 10 s (36 k-points, 2 steps) to 36 s (36 k-points, 16 steps) on 16 vCPUs (AMD EPYC), summing to 1.7 min.", "r²SCAN+rVV10 single point with band energies, 3 runs (46 atoms, 36 k-points): from 10 s (bands at 30 k-points) to 18 s (bands at 92 k-points) on 16 vCPUs (AMD EPYC), summing to 41 s.", "Together these used 48 vCPU-minutes."]}}